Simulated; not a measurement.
{"formula": "C24H38N2O4", "space_group": "P-1", "property": "band gap", "method": {"name": "HSE06, without phonons or spin–orbit coupling, but for the values that name the coupling", "program": "dft", "known_error": ""}, "structure": {"cell": {"a": 7.524, "b": 8.455, "c": 9.784, "alpha": 68.99, "beta": 85.61, "gamma": 74.7}, "sites": [["C", "2i", 0.0239, 0.0616, 0.4341], ["C", "2i", 0.0892, 0.879, 0.6919], ["C", "2i", 0.1836, 0.1197, 0.4344], ["C", "2i", 0.1733, 0.4463, 0.6883], ["C", "2i", 0.1654, 0.2969, 0.9612], ["C", "2i", 0.2417, 0.9405, 0.6904], ["C", "2i", 0.2306, 0.7836, 0.252], ["C", "2i", 0.2877, 0.0633, 0.5598], ["C", "2i", 0.2679, 0.3989, 0.8345], ["C", "2i", 0.3605, 0.8781, 0.8259], ["C", "2i", 0.3999, 0.4683, 0.3006], ["C", "2i", 0.4161, 0.6493, 0.2837], ["H", "2i", 0.0545, 0.7854, 0.7925], ["H", "2i", 0.0294, 0.5149, 0.6928], ["H", "2i", 0.0246, 0.3745, 0.9631], ["H", "2i", 0.1397, 0.75, 0.3445], ["H", "2i", 0.1764, 0.3287, 0.6646], ["H", "2i", 0.158, 0.1749, 0.9493], ["H", "2i", 0.1656, 0.7865, 0.1547], ["H", "2i", 0.2235, 0.2081, 0.3328], ["H", "2i", 0.235, 0.5335, 0.5979], ["H", "2i", 0.2354, 0.2623, 0.0655], ["H", "2i", 0.2473, 0.9137, 0.234], ["H", "2i", 0.2801, 0.5168, 0.8514], ["H", "2i", 0.3003, 0.4308, 0.3853], ["H", "2i", 0.3512, 0.4694, 0.1977], ["H", "2i", 0.4096, 0.108, 0.5613], ["H", "2i", 0.455, 0.1633, 0.8456], ["H", "2i", 0.478, 0.6464, 0.3825], ["H", "2i", 0.4722, 0.7276, 0.0625], ["H", "2i", 0.4698, 0.6316, 0.6683], ["O", "2i", 0.3431, 0.7408, 0.9282], ["O", "2i", 0.4713, 0.9658, 0.8281], ["N", "2i", 0.4606, 0.2874, 0.84]], "relaxed_in": "r²SCAN+rVV10", "starting_structure": "a measured one from the Crystallography Open Database"}, "values": {"band_gap_eV": 3.87, "gap_type": "direct", "valence_top_at": "Γ", "conduction_bottom_at": "Γ", "least_direct_gap_eV": 3.87, "band_gap_with_spin_orbit_eV": 3.87}, "ground_state": {"method": "r²SCAN+rVV10", "program": "dft", "energy_above_hull_meV_per_atom": 86, "band_gap_eV": 3.18, "magnetic_order": "none"}, "notes_on_the_results": {"notes": ["Spin–orbit coupling doesn't change the gap in r²SCAN on this structure, and so is taken not to change HSE06's.", "The remaining notes are on the crystal's structure and ground state.", "Its volume ends 8% smaller than in the measured structure from which it began. The calculation leaves out thermal and zero-point expansion."]}, "run_times": {"this_property": ["HSE06 single point with band energies (68 atoms, 12 k-points, bands at 7 k-points): 59 s on 16 vCPUs (Intel Xeon).", "r²SCAN single point, 2 runs (68 atoms): 8 s (18 k-points) and 25 s (80 k-points) on 16 vCPUs (Intel Xeon).", "r²SCAN single point with band energies, 2 runs (68 atoms, 18 k-points): 19 s (bands at 29 k-points) and 30 s (bands at 93 k-points) on 16 vCPUs (Intel Xeon).", "r²SCAN+SOC single point with band energies (68 atoms, 18 k-points, with a search for the band edges over many further k-points): 30 s on 16 vCPUs (Intel Xeon).", "Together these used 46 vCPU-minutes.", "Of these, the runs added for a study of the band edges with spin–orbit coupling (methods run: r²SCAN, r²SCAN+SOC) used 30 vCPU-minutes.", "A calculation may also rest on runs that weren't added for it."]}}